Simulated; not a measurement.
{"formula": "Li2Ta4O11", "space_group": "R-3c", "property": "band gap", "method": {"name": "HSE06, without phonons or spin–orbit coupling, but for the values that name the coupling", "program": "dft"}, "notes": ["The change that spin–orbit coupling makes to the gap is from HSE06 made self-consistent with it.", "Coordinates of k are in the reciprocal axes of the conventional cell."], "values": {"band_gap_eV": 5.02, "gap_type": "indirect", "valence_top_at": "Γ", "conduction_bottom_at": "zone-boundary point k = (0, 0.5, 1)", "least_direct_gap_eV": 5.18, "least_direct_gap_at": "zone-boundary point k = (0, 0.5, 1)", "band_gap_with_spin_orbit_eV": 4.89, "least_direct_gap_with_spin_orbit_eV": 5.13}, "structure": {"cell": {"a": 6.219, "c": 36.579}, "sites": [["Li", "12c", 0, 0, 0.1476], ["Ta", "6b", 0, 0, 0], ["Ta", "18e", 0.3586, 0, 0.25], ["O", "12c", 0, 0, 0.0933], ["O", "18e", 0.756, 0, 0.25], ["O", "36f", 0.0575, 0.2872, 0.531]], "relaxed_in": "r²SCAN", "starting_structure": "a calculated one from the Materials Project"}, "ground_state": {"method": "r²SCAN", "program": "dft", "energy_above_hull_meV_per_atom": 31, "band_gap_eV": 3.97, "band_gap_with_spin_orbit_eV": 3.85, "magnetic_order": "none"}, "notes_on_the_results": {"on_the_method": {"known_error": "In our tests on 35 oxides of early transition metals to which it gave over 4 eV, HSE06's gap was always wider than the measured one, mostly an edge of absorption, by 1.0 eV on average."}}, "run_times": {"this_property": ["HSE06 single point (34 atoms, 16 k-points): 19 s on 16 vCPUs (AMD EPYC).", "HSE06+SOC single point (34 atoms, 16 k-points): 79 s on 32 vCPUs (AMD EPYC).", "Together these used 47 vCPU-minutes."]}}